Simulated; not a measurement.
{"formula": "PdVO4", "space_group": "I4_1md", "property": "a calculation that gave no result", "of": {"calculation": "magnetocrystalline anisotropy", "settings": {"functional": "r2SCAN", "self-consistent": false}}, "method": {"name": "magnetocrystalline anisotropy, for the crystal as relaxed in r²SCAN", "program": "dft"}, "notes": ["The remaining notes are on the crystal's structure and ground state.", "Without a U, r²SCAN can turn an insulating oxide or halide with moments into a metal.", "r²SCAN can give a metal moments that are too large, or that the real one lacks, and can choose the wrong order."], "structure": {"cell": {"a": 6.403, "c": 5.997}, "sites": [["Pd", "4a", 0, 0, 0], ["V", "4a", 0, 0, 0.4981], ["O", "8b", 0, 0.303, 0.5091], ["O", "8b", 0, 0.3111, 0.9871]], "relaxed_in": "r²SCAN", "starting_structure": "a calculated one from the Alexandria database"}, "ground_state": {"method": "r²SCAN", "program": "dft", "energy_above_hull_meV_per_atom": 89, "magnetic_order": "antiferromagnetic"}, "notes_on_the_results": {"notes": ["The anisotropy is not settled, since the spins' response to spin–orbit coupling could not be solved."]}, "run_times": {"this_calculation": ["r²SCAN single point with force-theorem magnetic anisotropy, stopped by an error (24 atoms, 192 k-points, spin-polarised): 2.1 min on 16 vCPUs (AMD EPYC)."]}}